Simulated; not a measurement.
{"series": "on zinc-blende ZnS(110), with one H₂S for each top Zn, a third of them split into SH and H: M(NMe₂)₄ binds at S–H and loses NMe₂ as HNMe₂", "what_changes": "the central atom M", "about": "These values are gathered from the members' own records, and the series may have further members that aren't given here. A pair of members is compared in the methods that have both. The methods disagree on it if two put it in opposite orders, each by more than any stated margin, and it's otherwise too close to tell if one is within that margin. Signs are counted likewise. A percentage is null where the mean size is within the margin. Agreement between methods doesn't show that they're right.", "quantities": [{"quantity": "the adsorption energy, in eV", "methods_and_checks": ["Plane-wave PAW DFT on slabs in the DFT code, with no zero-point terms. A learned potential proposed the structures, r²SCAN+rVV10 converged them, and any other method is a single point on those. This sort of step missed our check against measurements. Against 4 measured apparent activation energies, of silanes with silica's OH and of water with Al–CH₃, with zero-point terms added, r²SCAN+rVV10 was off by 0.27 eV on average (31% of their mean size), and too low in 2. On the same structures the error was 0.26 eV (30%) in HSE06-D3(BJ), 0.28 eV (33%) in rev-vdW-DF2, 0.48 eV (56%) in RPBE. Of 5 differences over 0.3 eV between those cases, r²SCAN+rVV10 had the right sign in 3, and was off by 0.45 eV (55%) on average. One reference was measured in supercritical CO₂, and one is our slope through two measured rates. No barrier of a metal precursor, or on a nitride, was checked. As a rough test of energies, one molecule's ligand exchanges in r²SCAN+rVV10 released this share of a whole cycle's measured heat, which includes the film's condensation: 72% for Al₂O₃. RPBE has no dispersion term, so can put a state that dispersion binds, as it does a large adsorbed molecule, far too high. The methods' agreement is therefore also counted without it."], "members": [{"member": "Hf", "r²SCAN+rVV10": -0.96, "HSE06-D3(BJ)": -1.05, "rev-vdW-DF2": -0.81, "RPBE": 0.97, "ωB97M-V": -1.09}, {"member": "Ti", "r²SCAN+rVV10": -0.7, "HSE06-D3(BJ)": -0.77, "rev-vdW-DF2": -0.59, "RPBE": 1.02, "ωB97M-V": -0.8}], "agreement": {"margin": 0.03, "all methods but RPBE": {"on_each_member's_sign": {"agree": 2, "disagree": 0}, "on_each_pair's_order": {"agree": 1, "disagree": 0}}, "all methods": {"on_each_member's_sign": {"agree": 0, "disagree": 2}, "on_each_pair's_order": {"agree": 1, "disagree": 0}}, "HSE06-D3(BJ) against r²SCAN+rVV10": {"on_each_member's_sign": {"agree": 2, "disagree": 0}, "on_each_pair's_order": {"agree": 1, "disagree": 0}, "mean_difference": -0.08, "mean_absolute_difference_as_percent_of_the_mean_size": 9.6, "mean_absolute_difference_in_changes_between_members_as_percent_of_their_mean_size": 7.7}, "rev-vdW-DF2 against r²SCAN+rVV10": {"on_each_member's_sign": {"agree": 2, "disagree": 0}, "on_each_pair's_order": {"agree": 1, "disagree": 0}, "mean_difference": 0.13, "mean_absolute_difference_as_percent_of_the_mean_size": 15.7, "mean_absolute_difference_in_changes_between_members_as_percent_of_their_mean_size": 15.4}, "ωB97M-V against r²SCAN+rVV10": {"on_each_member's_sign": {"agree": 2, "disagree": 0}, "on_each_pair's_order": {"agree": 1, "disagree": 0}, "mean_difference": -0.115, "mean_absolute_difference_as_percent_of_the_mean_size": 13.9, "mean_absolute_difference_in_changes_between_members_as_percent_of_their_mean_size": 11.5}, "RPBE against r²SCAN+rVV10": {"on_each_member's_sign": {"agree": 0, "disagree": 2}, "on_each_pair's_order": {"agree": 1, "disagree": 0}, "mean_difference": 1.82, "mean_absolute_difference_as_percent_of_the_mean_size": 219.9, "mean_absolute_difference_in_changes_between_members_as_percent_of_their_mean_size": 80.8}}}, {"quantity": "the reaction energy, in eV", "methods_and_checks": ["Plane-wave PAW DFT on slabs in the DFT code, with no zero-point terms. A learned potential proposed the structures, r²SCAN+rVV10 converged them, and any other method is a single point on those. This sort of step missed our check against measurements. Against 4 measured apparent activation energies, of silanes with silica's OH and of water with Al–CH₃, with zero-point terms added, r²SCAN+rVV10 was off by 0.27 eV on average (31% of their mean size), and too low in 2. On the same structures the error was 0.26 eV (30%) in HSE06-D3(BJ), 0.28 eV (33%) in rev-vdW-DF2, 0.48 eV (56%) in RPBE. Of 5 differences over 0.3 eV between those cases, r²SCAN+rVV10 had the right sign in 3, and was off by 0.45 eV (55%) on average. One reference was measured in supercritical CO₂, and one is our slope through two measured rates. No barrier of a metal precursor, or on a nitride, was checked. As a rough test of energies, one molecule's ligand exchanges in r²SCAN+rVV10 released this share of a whole cycle's measured heat, which includes the film's condensation: 72% for Al₂O₃. RPBE has no dispersion term, so can put a state that dispersion binds, as it does a large adsorbed molecule, far too high. The methods' agreement is therefore also counted without it."], "members": [{"member": "Hf", "r²SCAN+rVV10": -1.43, "HSE06-D3(BJ)": -1.63, "rev-vdW-DF2": -1.27, "RPBE": -0.42, "ωB97M-V": -1.56}, {"member": "Ti", "r²SCAN+rVV10": -1.11, "HSE06-D3(BJ)": -1.27, "rev-vdW-DF2": -0.99, "RPBE": -0.27, "ωB97M-V": -1.2}], "agreement": {"margin": 0.03, "all methods but RPBE": {"on_each_member's_sign": {"agree": 2, "disagree": 0}, "on_each_pair's_order": {"agree": 1, "disagree": 0}}, "all methods": {"on_each_member's_sign": {"agree": 2, "disagree": 0}, "on_each_pair's_order": {"agree": 1, "disagree": 0}}, "HSE06-D3(BJ) against r²SCAN+rVV10": {"on_each_member's_sign": {"agree": 2, "disagree": 0}, "on_each_pair's_order": {"agree": 1, "disagree": 0}, "mean_difference": -0.18, "mean_absolute_difference_as_percent_of_the_mean_size": 14.2, "mean_absolute_difference_in_changes_between_members_as_percent_of_their_mean_size": 12.5}, "rev-vdW-DF2 against r²SCAN+rVV10": {"on_each_member's_sign": {"agree": 2, "disagree": 0}, "on_each_pair's_order": {"agree": 1, "disagree": 0}, "mean_difference": 0.14, "mean_absolute_difference_as_percent_of_the_mean_size": 11.0, "mean_absolute_difference_in_changes_between_members_as_percent_of_their_mean_size": 12.5}, "ωB97M-V against r²SCAN+rVV10": {"on_each_member's_sign": {"agree": 2, "disagree": 0}, "on_each_pair's_order": {"agree": 1, "disagree": 0}, "mean_difference": -0.11, "mean_absolute_difference_as_percent_of_the_mean_size": 8.7, "mean_absolute_difference_in_changes_between_members_as_percent_of_their_mean_size": 12.5}, "RPBE against r²SCAN+rVV10": {"on_each_member's_sign": {"agree": 2, "disagree": 0}, "on_each_pair's_order": {"agree": 1, "disagree": 0}, "mean_difference": 0.925, "mean_absolute_difference_as_percent_of_the_mean_size": 72.8, "mean_absolute_difference_in_changes_between_members_as_percent_of_their_mean_size": 53.1}}}]}